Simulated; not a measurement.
{"material": "amorphous Al₆₇Zr₂₇Nb₆ oxide", "nominal_atomic_percent": {"Al": 24.86, "Nb": 2.23, "O": 62.89, "Zr": 10.02}, "how_its_cells_were_made": "The learned potential PET-MAD-S 1.6 cooled 6 melts of about 100 atoms (starting temperature 3600 to 3800 K) at 79 to 84 K/ps, with its pressure corrected to DFT's, to 45% of their starting temperature, and then to 300 K in a few ps. VASP, in r²SCAN+rVV10 without spin, then relaxed each glass's atoms and volume at 0 K. Springs kept the hot anions from pairing. So fast a quench leaves more disorder than a real glass has, and the composition may really crystallise or unmix.", "cell": "Number 2 of 6. One cell's values scatter about the glass's.", "atoms_in_the_cell": {"Al": 26, "Nb": 2, "O": 64, "Zr": 10}, "structure": {"method": "A learned potential's quench, last relaxed in r²SCAN+rVV10 by our DFT code.", "cubic_cell_side_angstrom": 10.668, "positions_angstrom": {"Al": [[3.48, 8.79, 4.05], [2.33, 1.45, 2.4], [9.67, 1.94, 5.6], [10.22, 5.48, 9.27], [5.25, 6.08, 4.42], [1.21, 7.94, 8.76], [9.76, 10.15, 4.78], [10.38, 6.83, 1.32], [8.79, 0.77, 7.88], [5.41, 5.19, 1.6], [4.12, 3.02, 3.93], [1.06, 9.34, 2.12], [7.33, 8.12, 4.74], [8.3, 3.41, 8.47], [4.3, 1.74, 7.15], [6.04, 3.99, 6.22], [8.14, 1.41, 0.21], [10.03, 7.06, 4.51], [1.34, 4.4, 5.23], [6.33, 8.26, 0.55], [1.49, 0.6, 8.28], [10.31, 2.87, 3.14], [1.36, 8.82, 6.29], [2.11, 0.71, 5.37], [9.11, 9.21, 9.9], [8.58, 4.38, 0.91]], "Nb": [[3.67, 9.57, 0.14], [5.71, 9.14, 7.79]], "O": [[2.62, 4.23, 3.98], [8.56, 6.99, 5.46], [1.26, 6.01, 1.47], [2.56, 1.26, 6.99], [0.04, 8.55, 0.9], [7.25, 4.0, 5.01], [0.15, 3.21, 4.86], [0.73, 5.96, 4.53], [7.73, 4.35, 9.96], [10.51, 1.02, 8.75], [9.57, 7.32, 2.82], [8.25, 9.42, 4.03], [0.83, 2.23, 1.97], [9.31, 4.16, 2.59], [6.72, 4.08, 7.8], [4.41, 8.58, 1.37], [4.68, 2.87, 5.84], [6.87, 8.66, 6.35], [8.97, 2.54, 7.08], [1.7, 7.32, 7.09], [1.35, 9.6, 7.86], [7.87, 1.71, 9.16], [7.1, 1.58, 1.59], [7.01, 4.43, 1.77], [4.66, 9.95, 3.65], [5.67, 2.02, 3.66], [3.75, 6.0, 1.64], [4.0, 5.85, 8.88], [1.16, 6.2, 9.39], [5.04, 4.65, 3.38], [4.66, 0.58, 0.32], [9.0, 1.85, 3.88], [2.21, 1.13, 9.81], [6.32, 7.2, 3.73], [8.89, 0.27, 6.16], [2.82, 1.6, 4.1], [10.46, 10.11, 3.04], [10.55, 8.59, 5.37], [9.3, 2.68, 0.59], [2.23, 4.65, 6.68], [4.29, 8.19, 7.26], [3.8, 2.31, 1.96], [6.03, 6.51, 0.47], [0.4, 0.68, 5.34], [6.77, 7.15, 8.45], [8.15, 9.72, 8.47], [5.17, 0.2, 7.38], [9.12, 10.61, 0.36], [2.32, 10.49, 1.59], [2.08, 8.23, 3.03], [2.1, 3.67, 10.49], [5.4, 9.03, 9.78], [5.19, 5.56, 6.09], [2.53, 9.65, 5.29], [2.47, 8.38, 9.98], [9.6, 5.72, 0.26], [4.77, 4.29, 0.11], [10.25, 3.72, 9.11], [9.17, 5.8, 7.93], [8.14, 8.18, 0.29], [3.7, 7.05, 4.58], [10.09, 8.13, 8.87], [4.49, 2.59, 8.63], [6.73, 9.57, 1.75]], "Zr": [[2.76, 5.56, 10.56], [2.38, 6.1, 3.12], [3.4, 6.17, 7.0], [3.86, 2.44, 10.42], [6.12, 5.41, 9.33], [8.5, 7.58, 7.48], [7.38, 3.12, 3.3], [0.4, 2.39, 10.33], [5.48, 0.51, 2.33], [8.76, 9.27, 2.04]]}}, "density": {"method": "The volume that VASP's r²SCAN+rVV10 gave after the learned potential's quench.", "known_error": "It was 4% from the measured density (root mean square) in 45 oxide glasses and dense films.", "g_per_cm3": 3.86}, "thermal_conductivity": {"method": "Calculated by the harmonic theory of Allen and Feldman, in r²SCAN+rVV10 without spin, by our plane-wave PAW DFT code. That relaxed the cell's atoms again at its volume, to 0.003 eV/Å, and found its force constants by perturbation theory, at 500 eV and Γ. They were interpolated to 4×4×4 wavevectors, with the long-ranged forces of the Born charges. A mode's diffusivity sums its couplings to the others by the heat flux, and we gave that sum's delta function a Gaussian's standard deviation of 1.4 meV, which is four spacings of the lower half of the modes. The modes have Bose–Einstein statistics, and the structure is frozen at every temperature. Anharmonicity, the long free paths of sound waves, any electrons' heat and a film's interfaces are left out.", "known_error": "It usually reads low, and it failed its check on films. For about 55 bulk oxide glasses at room temperature, it gave a median 0.8 of the measured value, and 0.65 to 1.1 for eight in ten. About a quarter of those were measured as diffusivities, which we multiplied by our own heat capacities. For 19 oxide and nitride films the median was 0.8 too, but that range was 0.5 to 1.6, and it predicted the changes between one laboratory's films no better than assuming none. In–Zn and In–Ga–Zn oxides read 0.45 to 0.75, and no oxide of Hf or Zr could be checked. Other temperatures are nearly unchecked, and the cold values can be much lower still, as Si₃N₄'s was at 100 K.", "at_300_k_w_per_m_k": 1.07, "along_x_y_and_z_at_300_k_w_per_m_k": [1.02, 1.03, 1.15], "by_temperature_w_per_m_k": {"100 K": 0.451, "150 K": 0.676, "200 K": 0.847, "250 K": 0.974, "300 K": 1.07, "400 K": 1.19, "500 K": 1.26, "600 K": 1.31}}, "dielectric_response": {"method": "Perturbation theory in r²SCAN+rVV10 by our DFT code, on a shifted 2×2×2 mesh, with the ions' part from the harmonic modes at Γ. One soft mode can dominate that part in a cell.", "known_error": "These weren't themselves checked against measurements. In 356 oxide cells both constants were a median 2% above those of a method in VASP, whose static constant erred by about 25% against measured oxides. That one was 1.6 to 1.8 times too high for five of nine films with much La or Zr, and only 0.4 to 0.6 of the four highest measured constants, those of Nb₂O₅, SrTa₂O₆, LaLuO₃ and a bismuth borate.", "electronic_dielectric_constant": 3.36, "static_dielectric_constant": 12.0, "mean_born_charges_e": {"Al": 2.87, "Nb": 4.9, "O": -2.05, "Zr": 4.64}}, "run_times": ["r²SCAN+rVV10 relaxation, perturbation theory with a field and Allen–Feldman sums in our DFT code (102 atoms): 413 s on 16 vCPUs (AMD EPYC)."]}